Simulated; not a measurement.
{"formula": "Y2Pd2Ga3", "space_group": "C2/m", "property": "plasma frequency and Fermi velocity", "method": {"name": "r²SCAN", "program": "The DFT code and BoltzTraP2 26.3.1", "known_error": "In our tests on 28 metals, its plasma frequencies missed the measured ones by 13% in the median and were mostly too high, most of all in the magnets Fe and FeSn, at 1.7 and 2.6 times the measured."}, "notes": ["BoltzTraP2 interpolated the bands from 1102 irreducible k-points. The sums over the Fermi surface are at 300 K, without spin–orbit coupling. The plasma frequency is Drude's, unscreened. All electrons are taken to have one mean free path λ, which isn't calculated. Correlations that make electrons heavier are left out."], "values": {"plasma_frequency_eV": 3.99, "rms_fermi_velocity_1e5_m_per_s": 5.0, "resistivity_times_mean_free_path_1e-16_ohm_m2": 17.2, "lowest_plasma_frequency_eV": 3.28, "highest_plasma_frequency_eV": 4.31, "resistivity_times_mean_free_path_along_best_axis_1e-16_ohm_m2": 14.7, "resistivity_times_mean_free_path_along_worst_axis_1e-16_ohm_m2": 23.1}, "structure": {"cell": {"a": 10.001, "b": 4.357, "c": 6.629, "beta": 113.47}, "sites": [["Y", "4i", 0.3478, 0, 0.2266], ["Pd", "4i", 0.3639, 0, 0.7755], ["Ga", "2a", 0, 0, 0], ["Ga", "4i", 0.1115, 0, 0.4378]], "relaxed_in": "r²SCAN", "starting_structure": "a calculated one from the Alexandria database"}, "ground_state": {"method": "r²SCAN", "program": "dft", "energy_above_hull_meV_per_atom": 68, "magnetic_order": "none"}, "notes_on_the_results": {"notes": ["The plasma frequency is 4.31 eV along b, 4.30 at 8° from a and 3.28 at 8° from the normal to the ab plane, with a root mean square of 3.99. On their own k-mesh, these sums have 0.46 states per eV and atom at the Fermi level.", "The resistivity times λ is 14.7 × 10⁻¹⁶ Ω m² at 3° from a, 15.8 along b and 23.1 at 3° from the normal to the ab plane, with a harmonic mean of 17.2."]}, "run_times": {"this_property": ["r²SCAN single point with band energies, 5 runs (7 atoms, 324 k-points): from 9 s (bands at 144 k-points) to 15 s (bands at 1,102 k-points) on 16 vCPUs (AMD EPYC), summing to 57 s.", "BoltzTraP2, band interpolation and Boltzmann transport, 3 runs (7 atoms, 4 bands): from 6 s (144 irreducible k-points) to 11 s (1,102 irreducible k-points) on 4 vCPUs (AMD EPYC), summing to 25 s.", "Together these used 17 vCPU-minutes."]}}